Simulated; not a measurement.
{"formula": "SnSe2", "space_group": "P-3m1", "property": "relaxed structure and ground state", "method": {"name": "vdW-DF3-opt2", "program": "VASP 6.6.1", "in_general": "The crystal is relaxed with density functional theory in VASP, a plane-wave PAW code, using vdW-DF3-opt2, a nonlocal van der Waals functional, with spin. DFT starts from a learned potential's guess (PET-MAD or PET-OMat) where that lies near the starting structure, and from the starting structure too where the guess goes far. A few collinear magnetic orders are tried wherever a moment survives, and the relaxation keeps the starting symmetry unless such an order lowers it. All this is at 0 K, for perfectly ordered crystals, without zero-point energy, spin–orbit coupling or a Hubbard U. VASP gives the energies, forces and stresses, and our own optimiser moves the atoms and the cell, with the stress corrected for the finite cutoff."}, "values": {"volume_Å3_per_atom": 26.0, "density_g_per_cm3": 5.89, "formation_energy_eV_per_atom": -0.333, "band_gap_eV": 0.25, "least_direct_gap_eV": 0.64, "magnetic_order": "none"}, "structure": {"cell": {"a": 3.859, "c": 6.047}, "sites": [["Sn", "1a", 0, 0, 0], ["Se", "2d", "1/3", "2/3", 0.2644]], "relaxed_in": "vdW-DF3-opt2", "starting_structure": "a measured one from the Crystallography Open Database", "before_relaxation": {"space_group": "P-3m1", "cell": {"a": 3.811, "c": 6.136}, "sites": [["Sn", "1a", 0, 0, 0], ["Se", "2d", "1/3", "2/3", 0.249]]}}, "measured": ["Measured at an unlisted temperature: a = 3.811 Å and c = 6.136 Å (Liu and Chang, Journal of Alloys and Compounds, 1992; COD 1548807). The relaxed volume is 1.1% larger. In the measured cell, the relaxed fractional coordinates put every atom within 0.10 Å of its measured place."], "notes_on_the_results": {"notes": ["Relaxed SnSe₂: space group P-3m1, 3 atoms in the primitive cell, 26.00 Å³ per atom, 5.89 g/cm³", "Neighbours: Sn has 6 Se at 2.74 Å [SnSe₆ octahedron]. Se has 3 Sn at 2.74 Å. The shortest Sn–Sn distance is 3.86 Å.", "The strongest bonds, judged by their lengths, form layers, and the shortest contact between those is Se–Se at 3.62 Å.", "Formation energy: −0.333 eV per atom, from white Sn (space group I4_1/amd; vdW-DF3-opt2 puts this form 13 meV per atom lower than grey Sn) and trigonal Se (space group P3_121).", "Magnetism: no moments survive from a start with parallel spins.", "Band gap (vdW-DF3-opt2): 0.25 eV, indirect, from a point near k = (0.07, 0.07, 0) to a point near k = (0, 0.43, 0.35). The least direct gap is 0.64 eV, at Γ. Here k is in the reciprocal axes of the conventional cell."]}, "run_times": {"this_calculation": ["VASP, vdW-DF3-opt2 single point (3 atoms, 75 k-points, spin-polarised, light settings): 18 s on 16 vCPUs (Intel Xeon).", "The learned potential PET-OMat, finite-difference Hessian to precondition DFT's relaxation, 3 runs (3 atoms): 7 to 10 s each on 4 vCPUs (Intel Xeon), summing to 25 s.", "VASP, vdW-DF3-opt2 relaxation, 3 runs (3 atoms): from 51 s (144 k-points, 5 steps) to 90 s (144 k-points, 6 steps) on 16 vCPUs, summing to 3.2 min.", "VASP, vdW-DF3-opt2 single point with band energies (3 atoms, 288 k-points, bands at 267 k-points): 49 s on 16 vCPUs (AMD EPYC).", "Together these used 71 vCPU-minutes."]}}